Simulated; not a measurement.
{"title": "Dissociative adsorption, on bare amorphous HfO₂: MoO₂Cl₂ dissociates at its bond to Cl", "sort": "dissociative adsorption", "process": "Steps of this sort occur in chemical vapour and atomic layer deposition. These molecules and this surface are one of many combinations that were calculated for comparison, and need not be a working process.", "equation": "MoO₂Cl₂ → MoO₂Cl* + Cl*", "notation": "A star marks what is bound to the surface.", "surface": "bare amorphous HfO₂", "molecules": ["MoO₂Cl₂, dichlorodioxomolybdenum"], "series": [{"series": "on several surfaces: MoO₂Cl₂ dissociates at its bond to Cl", "what_changes": "the surface", "here": "bare amorphous HfO₂"}], "method": {"slab": "The slab was cut from a glass that the learned potential PET-MAD-S 1.6 quenched from the melt, and that r²SCAN+rVV10 relaxed to zero stress. Its lower part is held, and carries three split water molecules. That potential placed the water, and annealed the slab, and r²SCAN+rVV10 then chose among several forms. This is one patch of 1.2 nm² of one glass, whose sites differ from each other and from other patches'. For this record DFT relaxed all but the 49 held atoms of the slab's 93 (Hf₂₈H₆O₅₉), in a periodic cell of 11.05 by 10.82 Å at 92° (1.19 nm²) that is 27.5 Å high. Any DFT that went into making the slab beforehand, as for its lattice constants, was done in our DFT code, another plane-wave PAW code.", "dft": "Plane-wave PAW DFT in VASP 6.6.1, with a cutoff of 500 eV, the Γ point alone, Gaussian smearing of 0.01 eV and a dipole correction. Each gas is one molecule in a box, at the same cutoff. The PAW datasets are VASP's Cl_h, H_GW, Hf_sv_GW, Mo_sv_GW and O_GW_new, whose projectors are applied in real space on slabs. Structures were converged on r²SCAN+rVV10's own forces, to 0.03 eV/Å unless a doubt says otherwise, by our optimiser, in which a learned potential only chooses the next point. Each energy is then a single point from a fresh start, with its total moment held at a whole number. Where a closed shell on a slab had orbitals that polarise easily, or a narrow gap, a start with opposed moments was tried too, and a triplet if that won, if the gap was narrow or, in r²SCAN+rVV10, if one atom had filled and empty levels close together. A molecule with a small gap was tried at other total moments. Other methods began from r²SCAN+rVV10's moments, and on a slab kept an open shell's total. The lowest state is given, and that search can miss a lower one. The values in HSE06-D3(BJ), rev-vdW-DF2 and RPBE are such single points on r²SCAN+rVV10's structures, and not those methods' own minima or saddles. RPBE has no dispersion term, so can put a state that dispersion binds, as it does a large adsorbed molecule, far too high. Short launches in RPBE start each run, seed its spins, and print the charges of r²SCAN+rVV10's orbitals, which they then hold still. Their energies and forces, of which VASP can warn, aren't used.", "search": "Paths were searched with the potential PET-MAD (PET-MAD-S 1.6, learned from r²SCAN without spin), with D3(BJ) added. From 16 choices of reacting atoms it relaxed 224 poses with the bonds half made, tried to climb from 33 of them to saddles, and drove the bonds from 20 other starts, and found 23 paths, repeats included. The choices were of these sorts: with the molecule's Mo brought to an O atom bonded to two Hf, and its Cl to a Hf atom bonded to five O, across the bond between those; with the molecule's Mo brought to an O atom bonded to two Hf, and its Cl to a Hf atom bonded to five O; with the molecule's Mo brought to an O atom bonded to two Hf, and its Cl to a Hf atom bonded to six O, across the bond between those; with the molecule's Mo brought to an O atom bonded to two Hf, and its Cl to a Hf atom bonded to six O; with the molecule's Mo brought to an O atom bonded to three Hf, and its Cl to a Hf atom bonded to five O, across the bond between those; with the molecule's Mo brought to an O atom bonded to three Hf, and its Cl to a Hf atom bonded to five O; with the molecule's Mo brought to an O atom bonded to three Hf, and its Cl to a Hf atom bonded to six O, across the bond between those; with the molecule's Mo brought to an O atom bonded to three Hf, and its Cl to a Hf atom bonded to six O. A second learned potential made 184 further searches for saddles and relaxed 200 poses of the adsorbed gas. One of the lowest paths was then tried in DFT. A lower path, or another reaction altogether, may exist. Any barrier between the gas and the path's start wasn't searched for in DFT.", "zero_point_terms": "They are harmonic, from the vibrations of 14 atoms at and around the reacting bonds, with all the others held. Each is for r²SCAN+rVV10's own states, and needn't suit a method whose value is between others. DFT's are from central differences of 0.03 Å, which soften the turning of an X–H, so that a free H₂'s or HF's reads up to about 200i cm⁻¹. "}, "known_errors": ["This sort of step missed our check against measurements. Against 2 measured activation energies of water's and methanol's sticking on Si(001), with zero-point terms added, r²SCAN+rVV10 was off by 0.45 eV on average (123% of their mean size), and too low in each. On the same structures the error was 0.27 eV (74%) in HSE06-D3(BJ), 0.33 eV (92%) in rev-vdW-DF2, 0.15 eV (40%) in RPBE. An apparent activation energy of sticking is only a rough measure of the saddle's energy from the gas. No precursor was checked. These checks, and any counts of repeated searches, are from calculations in our DFT code, another code. On our DFT code's structures for 81 cases, VASP's barriers and energies differed from that code's by a mean 0.016 eV in r²SCAN+rVV10 (1.4% of their mean size), by 0.009 eV or less in HSE06-D3(BJ) and RPBE (under 1%), and by 0.031 eV in rev-vdW-DF2 (3%). In the 38 quickest of 64 cases that were repeated whole, r²SCAN+rVV10's values differed by a median 0.013 eV (1%). But three of those searches ended with another path or site, and had values up to fourfold, or 1.5 eV, apart.", "In 97 random steps of this kind, searched with one potential, a second search with twice the tries found a path more than 0.1 eV lower, or one with no barrier, in 16, where barriers averaged 0.9 eV. Three slower ones hadn't ended, and neither search can find a mechanism that wasn't among its routes.", "In our DFT code, a finer k-mesh moved barriers and reaction energies by under 0.01 eV on average (under 1%), and by 0.17 eV at most.", "Energies are electronic ones, extrapolated to no smearing, with no zero-point, thermal or entropy terms and no spin–orbit coupling. They hold for this slab and coverage, and the slab's size wasn't varied for this case."], "doubts": ["Some of these results are doubtful; see the notes after them."], "reacting_bonds": {"site_and_mechanism": "with the molecule's Mo brought to an O atom bonded to two Hf, and its Cl to a Hf atom bonded to five O", "bonds_to_form": ["Mo94–O82", "Cl98–Hf84"], "bonds_to_break": ["Mo94–Cl98"]}, "outcome": "No barrier was found along this path. DFT followed it downhill to the reacted state. It starts 0.37 eV below the reactants apart, with the gas's nearest atom 3.7 Å from one of the surface's.", "values": [{"quantity": "barrier from the path's start to its end", "definition": "No saddle was found, in r²SCAN+rVV10. The other methods didn't test that.", "eV": {"r²SCAN+rVV10": 0.0}}, {"quantity": "reaction energy", "definition": "The energy of the path's end less that of the reactants apart. It's negative where the step releases energy. The product is the minimum in which this path ends, and may not be the lowest.", "eV": {"r²SCAN+rVV10": -2.87, "HSE06-D3(BJ)": -2.95, "rev-vdW-DF2": -2.44, "RPBE": -1.03}, "agreement": "The slab's 3 methods with dispersion agree on the sign, and span 0.51 eV, or 18% of r²SCAN+rVV10's value. RPBE, without dispersion, has the same sign as r²SCAN+rVV10.", "zero_point_term_to_add_eV": {"r²SCAN+rVV10": 0.05}}, {"quantity": "reaction energy to the lowest product found", "definition": "The same equation's energy, to the lowest product of a separate search over sites and conformers, which a learned potential proposed and DFT relaxed. No path to that product was calculated. This case's series take this value. Its route or site, before it relaxed: with the molecule's Mo brought to an O atom bonded to two Hf, and its Cl to a Hf atom bonded to five O. In it O82 is bonded to Mo94, Hf74 and Hf64; Hf84 is bonded to O68, O78, O81, O83, O54 and Cl97; Mo94 is bonded to O95, O96, O82, Cl98 and O75; Cl97 is bonded to Hf84.", "eV": {"r²SCAN+rVV10": -3.81, "HSE06-D3(BJ)": -3.9, "rev-vdW-DF2": -3.29, "RPBE": -1.71}, "agreement": "The slab's 3 methods with dispersion agree on the sign, and span 0.61 eV, or 16% of r²SCAN+rVV10's value. RPBE, without dispersion, has the same sign as r²SCAN+rVV10."}], "notes": ["HSE06-D3(BJ)'s exact exchange is on VASP's coarser grid (PRECFOCK = Fast). "], "states": {"about": "All of these are r²SCAN+rVV10's, unless a key names another method. An atom's number is its place in the cell, and a bonded neighbour is any atom within about 1.3 times the sum of the covalent radii, which at a saddle can be a mere contact. Energies count from the surface before the step, with any arriving gas far away. A slab's gap and edges are those of the whole thin slab at its k-points, surface states and underside included, so they aren't the material's own. Where a molecule has no bound empty level, its LUMO is a state of its box. The dipole is the whole cell's, and is positive where its positive end is on top. Bader's charges are from VASP's smooth valence density, in basins that critic2 found, and in tests lay up to 0.23 e from those of our DFT code (about 6% of Si's, and 10% of H's). ", "in_order": [{"state": "the surface before the step", "is": "a minimum", "bonded_neighbours_Å": {"O82": "Hf64 1.97, Hf74 2.01", "Hf84": "O68 2.01, O83 2.02, O54 2.03, O81 2.06, O78 2.21"}, "bader_charges_e": {"O82": -1.23, "Hf84": 2.6}, "gap_eV": {"r²SCAN+rVV10": 4.25, "HSE06-D3(BJ)": 5.28}, "band_edges_from_the_vacuum_eV": {"r²SCAN+rVV10": {"highest_filled": -7.09, "lowest_empty": -2.84}, "HSE06-D3(BJ)": {"highest_filled": -7.8, "lowest_empty": -2.52}}, "dipole_e_Å": -0.38}, {"state": "the arriving gas", "is": "a molecule of MoO₂Cl₂", "lengths_Å": {"Mo94–Cl98": 2.25}, "bonded_neighbours_Å": {"Mo94": "O96 1.68, O95 1.68, Cl98 2.25, Cl97 2.25", "Cl98": "Mo94 2.25"}, "bader_charges_e": {"Mo94": 2.43, "Cl98": -0.47}, "homo_lumo_gap_eV": {"r²SCAN+rVV10": 4.17, "HSE06-D3(BJ)": 5.24}}, {"state": "the path's start", "is": "no minimum, but the point from which DFT's free relaxation began, as the potential's search placed it", "energy_eV": -0.37, "lengths_Å": {"Mo94–O82": 3.76, "Cl98–Hf84": 4.18, "Mo94–Cl98": 2.26}}, {"state": "the path's end", "is": "a minimum", "energy_eV": -2.87, "lengths_Å": {"Mo94–O82": 1.78, "Cl98–Hf84": 2.41, "Mo94–Cl98": 3.49}, "bonded_neighbours_Å": {"O82": "Mo94 1.78, Hf64 2.14", "Hf84": "O81 2.06, O68 2.06, O83 2.11, O78 2.14, O54 2.18, Cl98 2.41", "Mo94": "O95 1.68, O96 1.76, O82 1.78, Cl97 2.25", "Cl98": "Hf84 2.41"}, "bader_charges_e": {"O82": -1.07, "Hf84": 2.61, "Mo94": 2.56, "Cl98": -0.67, "sum over the atoms from the gas": -0.32}, "gap_eV": {"r²SCAN+rVV10": 2.9, "HSE06-D3(BJ)": 3.95}, "dipole_e_Å": -0.5, "other_bonds_since_the_reactants": "Hf24–O81, O51–Hf74, O72–Hf79 and Hf74–O96 formed, and Hf74–O82 parted"}]}, "structures": {"about": "Positions in Å of the reacting groups and the atoms that hold them, with the vacuum along +z. The slab is periodic in its plane, so two bonded atoms may be printed a cell apart. The minima and saddles are r²SCAN+rVV10's.", "the path's start": "O54 0.49 6.81 13.90; Hf64 2.32 10.17 14.94; O68 3.05 8.14 14.27; Hf74 4.62 11.88 16.34; O78 0.86 4.97 15.83; O81 3.36 5.32 15.55; O82 3.09 10.61 16.71; O83 1.00 8.47 15.93; Hf84 1.97 6.80 15.30; Mo94 2.45 9.87 20.33; O95 2.14 9.50 21.93; O96 3.83 10.82 20.34; Cl97 0.69 11.05 19.56; Cl98 2.81 7.93 19.23", "the path's end": "O54 0.49 6.82 13.92; Hf64 2.28 10.05 14.71; O68 3.07 8.14 14.23; Hf74 4.63 12.33 16.10; O78 1.05 4.96 15.81; O81 3.42 5.39 14.80; O82 3.09 10.01 16.69; O83 1.01 8.59 15.79; Hf84 2.06 6.80 15.42; Mo94 3.73 10.20 18.34; O95 5.05 9.21 18.65; O96 4.30 11.86 18.21; Cl97 2.19 10.02 19.96; Cl98 3.08 6.86 17.60"}, "notes_on_the_results": {"doubts": ["Off the path, the search met a minimum at -2.71 eV in r²SCAN+rVV10, in which bonds have already changed (Mo94–Cl98 parted). So there may be an easier way, and no value counts from it."]}, "run_times": ["search for the step's paths with the learned potential PET-MAD and D3(BJ) (98 atoms): 3,990 s on 16 vCPUs (AMD EPYC).", "first guesses at the step's saddles with the learned potential PET-MAD and D3(BJ) (98 atoms): 424 s on 16 vCPUs (AMD EPYC).", "searches for saddles and their ends with a learned potential, and not DFT, 3 runs (98 atoms): 39 to 182 s each on one shared H100.", "turning groups about their bonds, with no energies: 2 s on 4 vCPUs (AMD EPYC).", "relaxations with a learned potential, and not DFT, 2 runs (98 atoms): 36 to 61 s each on one shared H100.", "checks of the proposed structures with the learned potential PET-MAD and D3(BJ), 2 runs (98 atoms): 36 to 388 s each on 8 vCPUs (AMD EPYC).", "r²SCAN+rVV10 relaxation in VASP, with the learned potential PET-MAD choosing the steps, 9 runs (93 to 98 atoms): 460 to 2,584 s each on 32 vCPUs (AMD EPYC, Intel Xeon).", "r²SCAN+rVV10 single point in VASP, after a rough start in RPBE, 11 runs (93 to 98 atoms): 283 to 1,368 s each on 32 vCPUs (AMD EPYC, Intel Xeon).", "r²SCAN+rVV10 relaxation of a molecule in VASP, with the learned potential PET-MAD choosing the steps (5 atoms): 668 s on 8 vCPUs (AMD EPYC).", "r²SCAN+rVV10 single point of a molecule in VASP, after a rough start in RPBE (5 atoms): 157 s on 8 vCPUs (AMD EPYC).", "r²SCAN+rVV10 search for saddles and their ends in VASP, with the learned potential PET-MAD choosing the steps (98 atoms): 2,371 s on 32 vCPUs (Intel Xeon).", "search for the lowest product with the learned potential PET-MAD and D3(BJ) (98 atoms): 382 s on 16 vCPUs (Intel Xeon).", "rev-vdW-DF2 single point in VASP, after a rough start in RPBE, 4 runs (93 to 98 atoms): 385 to 1,360 s each on 16 vCPUs (AMD EPYC, Intel Xeon).", "RPBE single point in VASP, after a rough start in RPBE, 4 runs (93 to 98 atoms): 268 to 1,104 s each on 16 vCPUs (AMD EPYC, Intel Xeon).", "HSE06-D3(BJ) single point in VASP, after a rough start in RPBE, 4 runs (93 to 98 atoms): 808 to 3,932 s each on 32 vCPUs (AMD EPYC, Intel Xeon).", "rev-vdW-DF2 single point of a molecule in VASP, after a rough start in RPBE (5 atoms): 395 s on 8 vCPUs (AMD EPYC).", "RPBE single point of a molecule in VASP, after a rough start in RPBE (5 atoms): 190 s on 8 vCPUs (AMD EPYC).", "HSE06-D3(BJ) single point of a molecule in VASP, after a rough start in RPBE (5 atoms): 81 s on 8 vCPUs (AMD EPYC).", "r²SCAN+rVV10 force constants by finite differences in VASP, 3 runs (93 to 98 atoms): 4,641 to 9,702 s each on 32 vCPUs (AMD EPYC).", "r²SCAN+rVV10 force constants by finite differences in VASP (5 atoms): 1,636 s on 8 vCPUs (AMD EPYC)."]}